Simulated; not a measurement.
{"formula": "Pd5Au5Zn2", "space_group": "C2/m", "property": "Mössbauer parameters", "of": {"nucleus": "197Au"}, "method": {"name": "r²SCAN", "program": "dft", "known_error": "Those of linear gold(I) were 11 to 38% too small, and those of square-planar gold(III) up to 1.9 mm/s off, most of all where the measured one is near zero."}, "notes": ["Spin–orbit coupling is left out, which can move the gradients at and beside Au. In our tests it moved some heavy elements' by next to nothing, and Bi's in Bi₂Se₃ by over half."], "caution": "Some of these results are doubtful; see the notes after them.", "structure": {"cell": {"a": 12.237, "b": 4.043, "c": 8.638, "beta": 118.09}, "sites": [["Pd", "2a", 0, 0, 0], ["Pd", "4i", 0.082, 0, 0.7436], ["Pd", "4i", 0.2513, 0, 0.2705], ["Au", "2d", 0, 0.5, 0.5], ["Au", "4i", 0.3331, 0, 0.0006], ["Au", "4i", 0.4088, 0, 0.7381], ["Zn", "4i", 0.1601, 0, 0.5022]], "relaxed_in": "r²SCAN", "starting_structure": "a calculated one from the Alexandria database"}, "values": {"sites": {"Au1": {"isomer_shift_mm_per_s": null, "quadrupole_splitting_mm_per_s": -0.72, "Vzz_1e21_V_per_m2": -6.7, "asymmetry": 0.3, "Vzz_axis": "at 41° to its shortest bond (to Pd)"}, "Au2": {"isomer_shift_mm_per_s": null, "quadrupole_splitting_mm_per_s": 0.16, "Vzz_1e21_V_per_m2": 1.48, "asymmetry": 0.36, "Vzz_axis": "along its bonds to Au and Pd"}, "Au3": {"isomer_shift_mm_per_s": null, "quadrupole_splitting_mm_per_s": 0.94, "Vzz_1e21_V_per_m2": 8.66, "asymmetry": 0.38, "Vzz_axis": "at 51° to its shortest bond (to Zn)"}}}, "ground_state": {"method": "r²SCAN", "program": "dft", "energy_above_hull_meV_per_atom": 38, "magnetic_order": "none"}, "notes_on_the_results": {"notes": ["The parameters are for atoms at rest. Velocities are for the γ ray of 77.3 keV. The splitting has the sign of eQVzz, for the ground level's tabulated quadrupole moment Q of +547 mb (Stone, IAEA, INDC(NDS)-0833, 2021). A site's number counts its element's sites in the structure's order.", "At Au1 the isomer shift comes out as +1.38 mm/s.", "At Au2 the isomer shift comes out as +0.33 mm/s.", "At Au2, a coarser mesh of k-points changes the quadrupole splitting by 0.02 mm/s.", "At Au3 the isomer shift comes out as +0.81 mm/s.", "By Löwdin's projections in the DFT code, Au1's d orbitals hold 9.75 electrons, and dxy + dx²−y² − (dxz + dyz)/2 − dz² is 0.00, with z along the axis of Vzz; Au2's d orbitals hold 9.75 electrons, and dxy + dx²−y² − (dxz + dyz)/2 − dz² is 0.00, with z along the axis of Vzz; Au3's d orbitals hold 9.75 electrons, and dxy + dx²−y² − (dxz + dyz)/2 − dz² is 0.00, with z along the axis of Vzz. These counts move charge from anions to cations, so they compare only between sites with like neighbours, and to about 0.03 electron. A positive imbalance makes Vzz more positive, but uneven p orbitals, which aren't counted, often outweigh it.", "The isomer shift is against a source in Pt, from the density at the nucleus by a straight line that is fitted to the measured shifts of 12 sites. It misses those by nearly a fifth of their range, so the shift isn't given as a value."]}, "run_times": {"this_property": ["r²SCAN single point with electric field gradients (12 atoms, 1,120 k-points): 76 s on 16 vCPUs (Intel Xeon).", "r²SCAN single point with electric field gradients on a coarser k-mesh as a check (12 atoms, 480 k-points): 39 s on 4 vCPUs (Intel Xeon).", "r²SCAN single point (12 atoms, 480 k-points): 36 s on 16 vCPUs (Intel Xeon).", "Together these used 32 vCPU-minutes."]}}